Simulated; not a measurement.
{"fragment": "Ti(N(CH3)2)3Cp", "formula": "TiC11H23N3", "abbreviations": {"Cp": "cyclopentadienyl, C5H5"}, "face": "Al₃Ti(110)", "about": "Part of a network of reactions for the thermal atomic layer deposition of Al3Ti on itself. The slab was cut from the crystal at rev-vdW-DF2's lattice (a = 3.833, c = 8.610 Å), and is 8.1 Å thick, with its lowest 57% of atoms held and Al outermost. In rev-vdW-DF2 it had the lowest surface energy of 23 endings of 9 low-index faces that aren't polar, each in its smallest cell, at chemical potentials midway between those of the film's equilibria with its two neighbouring solids. In rev-vdW-DF2's tests of this slab with Cl, CO and an adatom, a finer k-mesh than the energies' moved an energy of adsorption by up to 0.03 eV (1.9%), a wider cell (where the site was the same) by 0.007 eV (0.5%), and more held layers by 0.07 eV (4.5%), where the percentages are of those energies' mean size.", "method": "Plane-wave PAW DFT. rev-vdW-DF2 made the structures and vibrations, from starts that learned potentials proposed, and r²SCAN+rVV10, optB88-vdW and RPBE are single points on those structures. optB88-vdW is close kin to rev-vdW-DF2, so their agreement shows little, and RPBE has no dispersion, so it binds large fragments too weakly. A star marks what is adsorbed. Each fragment is alone in its cell on a clean face, where a film that grows is crowded and rough. Energies are electronic, with no zero-point energy unless they say so. The slab is Al88Ti24, with its lowest 64 atoms held, in a cell of 1.87 nm² by 27.5 Å, with a dipole correction. Its k-mesh is 2×2 shifted for structures and 2×2 shifted for energies, which are extrapolated from a Gaussian smearing of 0.2 eV. Each energy had a search for lower electronic states. rev-vdW-DF2's also tested for a magnet, and the other methods have spin only where it found one. Free molecules and solids were relaxed in rev-vdW-DF2 too, in cells and meshes of their own, and each method has one cutoff for them and the slab. Atoms count as bonded within 1.22 times the sum of their covalent radii plus 0.1 Å, and hollows of different stacking aren't told apart. Wavenumbers are with the slab held still, so by the reduced mass the stretch of a bond to one of its atoms is too low, by up to about half where that atom is much the lighter.", "search": "The learned potential PET-MAD relaxed 112 starts, which were made by bringing the free molecule down onto the face, so a form that lies behind a barrier isn't among them. It then tried 96 changes to the lowest. Another learned potential relaxed 144 more starts. DFT relaxed 4 of the proposed structures. Its metal stayed off the slab. ", "known_errors": ["Against 9 binding energies of H, O and small molecules on Ru, Rh and Ir, derived from measurements, the mean absolute error was 0.33 eV (29% of the mean size) in rev-vdW-DF2, 0.49 (43%) in r²SCAN+rVV10, 0.33 (29%) in optB88-vdW and 0.29 (25%) in RPBE. In rev-vdW-DF2, all of them were too strong. RPBE's error is mostly that of NH₃ and two alkanes, which it binds too weakly or not at all. In rev-vdW-DF2, 7 differences between them of over 0.2 eV (0.61 on average) were 25% off, and 100% had the right sign. So rev-vdW-DF2 missed our pass mark (0.2 eV and 25%, with differences under 50% off and 85% right in sign). Trends between faces are barely tested. No measured case had a halogen, a precursor or a large ligand, or was on Mo or a compound.", "In all 26 whole reactions that were checked against tabulated enthalpies (of metal halides, carbonyls and RuO₄), all four methods put the way from the gaseous precursor to the film too far uphill, by a mean 1.6 to 1.9 eV a molecule (47% to 57% of the mean size). Their spread doesn't show this error, and how it's shared among the steps is unknown.", "A random 75 early fragments were searched again, about three times as hard and from another seed. In rev-vdW-DF2 that found a state over 0.1 eV lower (3% of a mean formation energy) in 6 of them, by at most 0.8 eV. The larger ones among them had had about 50 to 65 starts on PET-MAD, where later ones have 112."], "adsorption_energy_eV": {"reaction": "Ti(N(CH3)2)3Cp(g) → Ti(N(CH3)2)3(Cp)*", "rev-vdW-DF2": -1.11, "r²SCAN+rVV10": -1.19, "optB88-vdW": -1.23, "RPBE": 0.56, "range": "1.79 eV, 175% of their mean size (0.12 eV without RPBE)", "signs": "differ, but only by RPBE's"}, "formation_energy_eV": {"reaction": "Ti(solid) + 11 CH4(g) + 3 NH3(g) → Ti(N(CH3)2)3(Cp)* + 15 H2(g)", "rev-vdW-DF2": 8.25, "r²SCAN+rVV10": 9.47, "optB88-vdW": 7.81, "RPBE": 12.38, "range": "4.57 eV, 48% of their mean size (1.66 eV without RPBE)", "signs": "agree"}, "desorption": {"about": "Whole, by detailed balance with an ideal gas, assuming that every collision sticks with no barrier, on 15 sites a nm². It may react sooner. The adsorbate's atoms vibrate harmonically on a rigid slab, with imaginary modes and those under 50 cm⁻¹ raised to that, which understates the entropy of what is loosely bound.", "°C": [200, 300, 400], "rev-vdW-DF2_zero_point_change_on_adsorbing_eV": 0.08, "free_energy_of_adsorption_at_10_Pa_eV": {"rev-vdW-DF2": [0.54, 0.87, 1.19], "r²SCAN+rVV10": [0.46, 0.78, 1.11], "optB88-vdW": [0.42, 0.74, 1.07]}, "log10_rate_constant_per_s": {"rev-vdW-DF2": [9.5, 11.3, 12.6], "r²SCAN+rVV10": [8.6, 10.6, 11.9], "optB88-vdW": [8.1, 10.2, 11.6], "range": [1.4, 1.1, 1.0]}, "unbound_at_this_structure_or_too_weakly_bound_for_a_rate_in": ["RPBE"]}, "in_rev-vdW-DF2": {"bonded": "N to 1 Al", "bonds_to_the_slab_Å": {"N15–Al(s)": [2.1]}, "own_bonds_Å": {"Ti1–N6": 1.94, "C2–N6": 1.46, "N6–C7": 1.45, "Ti1–N15": 2.22, "C11–N15": 1.48, "N15–C16": 1.49, "Ti1–N24": 1.9, "C20–N24": 1.45, "N24–C25": 1.46, "Ti1–C29": 2.39, "Ti1–C31": 2.38, "C29–C31": 1.42, "Ti1–C33": 2.37, "C31–C33": 1.42, "Ti1–C35": 2.38, "C33–C35": 1.42, "Ti1–C37": 2.41, "C29–C37": 1.42, "C35–C37": 1.41}, "bader_charge_e": -0.24, "bader_charges_e": {"Ti1": 1.87, "C2": 0.34, "N6": -1.09, "C7": 0.34, "C11": 0.28, "N15": -1.29, "C16": 0.26, "C20": 0.34, "N24": -1.09, "C25": 0.28, "C29": -0.13, "C31": -0.12, "C33": -0.15, "C35": -0.16, "C37": -0.14}, "work_function_eV": {"clean": 4.31, "with_it": 3.23}, "largest_move_of_a_slab_atom_Å": 0.34, "wavenumbers_cm-1": "27 34 44 49 59 65 87 103 124 128 144 158 174 181 190 208 215 223 230 232 250 259 273 281 285 305 316 344 361 368 385 407 422 495 549 564 598 602 794 808 812 832 835 858 894 900 919 945 991 1009 1022 1030 1032 1049 1055 1057 1060 1062 1075 1093 1106 1113 1124 1131 1133 1176 1222 1231 1252 1363 1369 1375 1376 1383 1396 1401 1407 1409 1412 1421 1424 1425 1428 1430 1434 1437 1440 1441 1444 1451 1456 2830 2841 2856 2863 2868 2871 2892 2899 2899 2909 2932 2935 2998 3009 3021 3025 3043 3059 3082 3106 3133 3142 3153", "poses_and_their_eV_above_it_on_the_structures_mesh": [["N to 1 Al", 0.0], ["N to 1 Al", 0.03], ["N to 1 Al (×2)", 0.24]], "structure_Å": "Ti1 0.00 0.00 3.79; C2 -1.09 -1.44 6.22; H3 -1.05 -2.52 6.47; H4 -2.03 -1.25 5.70; H5 -1.12 -0.88 7.18; N6 0.06 -1.04 5.43; C7 1.27 -1.21 6.22; H8 2.16 -0.83 5.70; H9 1.44 -2.28 6.45; H10 1.19 -0.68 7.19; C11 2.63 -1.12 2.80; H12 3.24 -1.90 2.30; H13 3.03 -0.15 2.48; H14 2.78 -1.25 3.88; N15 1.20 -1.27 2.42; C16 0.86 -2.70 2.67; H17 -0.13 -2.94 2.26; H18 1.58 -3.36 2.17; H19 0.87 -2.93 3.75; C20 -3.00 0.84 3.23; H21 -2.71 1.90 3.20; H22 -3.56 0.62 2.30; H23 -3.71 0.70 4.07; N24 -1.86 -0.04 3.37; C25 -2.28 -1.42 3.20; H26 -1.48 -2.13 3.49; H27 -3.16 -1.65 3.83; H28 -2.53 -1.63 2.14; C29 -0.42 2.25 4.47; H30 -1.38 2.50 4.92; C31 0.72 1.79 5.18; H32 0.79 1.64 6.25; C33 1.74 1.55 4.23; H34 2.74 1.18 4.45; C35 1.23 1.85 2.94; H36 1.76 1.75 1.99; C37 -0.10 2.30 3.09; H38 -0.75 2.61 2.27; Al(s) 1.04 -1.02 0.34"}, "run_times": ["a search for a fragment's poses with the learned potential PET-MAD (150 atoms): 1,483 s on 16 vCPUs (AMD EPYC).", "relaxations with a learned potential, and not DFT (150 atoms): 32 s on one shared H100.", "rev-vdW-DF2 relaxation of a slab, 5 runs (112 to 150 atoms): 39 to 622 s each on 16 vCPUs (AMD EPYC, Intel Xeon).", "rev-vdW-DF2 single point on a slab, with a search for lower electronic states, 3 runs (112 to 150 atoms): 21 to 259 s each on 16 vCPUs (AMD EPYC).", "r²SCAN+rVV10 single point on a slab, with a search for lower electronic states, 2 runs (112 to 150 atoms): 112 to 121 s each on 16 vCPUs (AMD EPYC).", "optB88-vdW single point on a slab, with a search for lower electronic states, 2 runs (112 to 150 atoms): 41 to 43 s each on 16 vCPUs (AMD EPYC).", "RPBE single point on a slab, with a search for lower electronic states, 2 runs (112 to 150 atoms): 27 to 195 s each on 16 vCPUs (AMD EPYC, Intel Xeon).", "rev-vdW-DF2 force constants of an adsorbate by finite differences in the DFT code, 7 runs (150 atoms): 603 to 3,377 s each on 16 vCPUs (AMD EPYC, Intel Xeon)."]}